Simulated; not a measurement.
{"formula": "ThB2O5", "space_group": "C2/c", "property": "orbital make-up of the electronic states", "method": {"name": "r²SCAN, with Löwdin's projections of the states", "program": "our DFT code", "known_error": "In our tests on 61 crystals, our DFT code and VASP agreed within 0.05 eV on a centre and 1 point on a share nine times in ten, but another choice of orbitals often changes a share by 10 to 60% of itself, and typically moves a centre by 0.1 eV, or by 0.3 for an early metal's d and 0.7 for a metal's p."}, "notes": ["Our DFT code projects the states on free atoms' orbitals, made orthogonal by Löwdin's method, and our own script averages over energy, so counts and shares are approximate.", "A shell's centre is the mean energy of the middle 80% of its filled states, over all its element's atoms, and its marks are the means around their 10% and 90% points. Its count includes its share of the bonds, so a formally empty shell has one too.", "What a shell has below the lowest energy that is counted, as in the 2s bands of N, O and F, is left out, so its count can be short.", "Energies are from the valence-band top, and states are counted down to −12 eV. A shell may have gaps between its marks, so its centre is a mean and needn't be a level. Weight in a distant band can pull a mark far out, and the centre too.", "The shares of the highest filled and the lowest empty state are means over any states that are degenerate with them. Those within 0.3 eV can differ, since a flatter band nearby can outweigh that state.", "In reality the 5f states of Th are much changed by spin–orbit coupling and by correlation, which are left out, so their figures are only a rough guide.", "The rest of the states lies in shells that aren't named, such as most elements' outer s, or in no orbital, as between the atoms. Most metals' empty p shells aren't projected on, so their neighbours' counts and shares take in part of that weight.", "The d shell of Th is wide enough to take in part of the neighbours' states, so its weight in the filled states can be too high.", "The f shell of Th is empty in the free atom, so its count is mixed in from other states, and its weight in the filled states depends much on the projection.", "r²SCAN puts the empty f levels of Th too low, so their share of the lowest empty states can be too high.", "These states are calculated without spin–orbit coupling, which would split Th 5f and Th 6d.", "The remaining notes are on the crystal's structure and ground state.", "The gap in r²SCAN is typically 20 to 30% too narrow, by our tests."], "structure": {"cell": {"a": 11.586, "b": 6.956, "c": 10.301, "beta": 101.52}, "sites": [["Th", "8f", 0.1818, 0.2009, 0.3066], ["B", "8f", 0.0254, 0.2542, 0.5], ["B", "8f", 0.1341, 0.3031, 0.8581], ["O", "8f", 0.024, 0.1949, 0.1253], ["O", "8f", 0.0361, 0.325, 0.9108], ["O", "8f", 0.1459, 0.2529, 0.5309], ["O", "8f", 0.1827, 0.4615, 0.8108], ["O", "8f", 0.1858, 0.1316, 0.8405]], "relaxed_in": "r²SCAN", "starting_structure": "a calculated one from the Materials Project"}, "values": {"filled_shells": {"Th 6d": {"electrons_per_atom": 1.3, "centre_eV": -3.3, "lower_mark_eV": -5.8, "upper_mark_eV": -1.3}, "Th 5f": {"electrons_per_atom": 0.6, "centre_eV": -2.18, "lower_mark_eV": -4.8, "upper_mark_eV": -0.7}, "B 2p": {"electrons_per_atom": 1.0, "centre_eV": -4.41, "lower_mark_eV": -7.4, "upper_mark_eV": -2.8}, "O 2p": {"electrons_per_atom": 4.8, "centre_eV": -2.61, "lower_mark_eV": -6.1, "upper_mark_eV": -0.8}}, "shares_within_0.3_eV_of_the_valence_band_top_percent": {"O 2p": 92, "Th 5f": 3, "the rest": 5}, "shares_within_0.3_eV_of_the_conduction_band_bottom_percent": {"Th 5f": 92, "Th 6d": 4, "B 2p": 1, "O 2p": 1, "the rest": 1}, "shares_of_the_highest_filled_state_percent": {"O 2p": 93, "Th 5f": 2, "the rest": 5}, "shares_of_the_lowest_empty_state_percent": {"Th 5f": 97, "O 2p": 1, "Th 6d": 1, "the rest": 1}}, "ground_state": {"method": "r²SCAN", "program": "our DFT code", "energy_above_hull_meV_per_atom": 8, "magnetic_order": "none"}, "run_times": {"this_property": ["Our DFT code, r²SCAN single point with density of states (32 atoms, 75 k-points, 600-point k-mesh for the density of states): 74 s on 16 vCPUs (AMD EPYC)."]}}